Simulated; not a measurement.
{"formula": "Ca2BiSbO6", "space_group": "R3", "property": "spontaneous polarisation and its reversal", "method": {"name": "r²SCAN, by the Berry phase along a path from a relaxed non-polar structure, at 0 K", "program": "The DFT code, with our own scripts for that structure, the path, the branch and the barrier", "known_error": "In our tests on 22 ferroelectric phases, the polarisation at 0 K was typically 28% from the one measured at finite temperature and usually too high, by half or more in all five with barriers under 5 meV per atom. At worst it was 6.6 times the measured one in SrBi₂Ta₂O₉ and 3.5 times in Sn₂P₂S₆, or 1.9 and 2.3 times other published values, which we took up only after seeing those misses. No measurement tests the barrier or the field."}, "notes": ["The polarisation is the change from the reference, a non-polar structure halfway to the reversed crystal, on the one branch that the Berry phase follows over 6 points of a path from there to the crystal, which are interpolated and not relaxed. It is the charge that this route carries, and one that moves other atoms, or turns whole molecules, can give another size or the opposite sign.", "The reference was relaxed with its symmetry held, and is given with its own axes, origin and order of sites.", "The shifts of the crystal's sites run from the reference to the crystal, and are measured from the mean of the O atoms.", "The ideal field comes from the path's steepest slope of the energy against the polarisation, with the whole crystal turning over at once. Real crystals switch at far lower fields, by moving the walls between domains, if they don't break down first.", "Of three far references that were found, DFT was given only the one that a learned potential, PET-OMat, chose after relaxing each itself. No value here is the potential's.", "References were sought only in the crystal's primitive cell. An antipolar order that needs a larger cell wasn't tried, and could lie far lower, even below the crystal.", "Where a cation has a lone pair, as Pb, Bi and Sn can, r²SCAN can greatly overstate the polar distortion, as it did in PbTiO₃ and Sn₂P₂S₆.", "The values leave out spin–orbit coupling.", "The remaining notes are on the crystal's structure and ground state.", "With spin–orbit coupling a gap in r²SCAN is usually too narrow, so it needn't be nearer the real one than the gap without."], "caution": "Some of these results are doubtful; see the notes after them.", "values": {"spontaneous_polarisation_μC_per_cm2": 60.2, "switching_barrier_upper_bound_meV_per_atom": 31.9, "polar_well_depth_upper_bound_meV_per_atom": 13.2, "ideal_switching_field_upper_bound_MV_per_cm": 20.4, "its_components_along_the_axes_μC_per_cm2": {"c": 60.2}, "quanta_between_branches_μC_per_cm2": {"c": 169}, "shifts_along_the_polarisation_Å": {"Ca1": 1.2, "Ca2": 0.29, "Bi": 0.36, "Sb": 0.17, "O1": -0.11, "O2": 0.11}, "reference_band_gap_eV": 3.12, "reference_energy_above_the_crystal_meV_per_atom": 13.2, "reference_structure": {"space_group": "R-3", "cell": {"a": 5.875, "c": 14.126}, "sites": [["Ca", "6c", 0, 0, 0.2755], ["Bi", "3a", 0, 0, 0], ["Sb", "3b", 0, 0, 0.5], ["O", "18f", 0.0304, 0.2871, 0.5842]]}}, "structure": {"cell": {"a": 5.733, "c": 14.983}, "sites": [["Ca", "3a", 0, 0, 0], ["Ca", "3a", 0, 0, 0.4904], ["Bi", "3a", 0, 0, 0.2196], ["Sb", "3a", 0, 0, 0.7064], ["O", "9b", 0.0155, 0.3912, 0.4386], ["O", "9b", 0.0721, 0.6899, 0.2853]], "relaxed_in": "r²SCAN", "starting_structure": "a calculated one from the Alexandria database"}, "ground_state": {"method": "r²SCAN", "program": "dft", "energy_above_hull_meV_per_atom": 43, "magnetic_order": "none"}, "notes_on_the_results": {"notes": ["The path has a hump, 47% of the way from the crystal to the reference. It may be far smaller or absent on a better path, and another route could be easier. Without the hump, the barrier would be the reference's own height.", "The path has a gap at every point that was calculated.", "Another reference, in space group R32, lies 418 meV per atom above the crystal. Its unrelaxed path's barrier is 418 meV per atom. By that route the polarisation would be 109 μC/cm² along −c, since other atoms end in other places, and so more or less charge is carried across the crystal.", "The search went on to far references, which take a large shear, or a shift of over 1.2 Å for some atom or 0.56 Å as a root mean square. Their paths' values are printed only for comparison, since a real crystal may well not switch by so long a route.", "A far one, in space group R-3m, lies 170 meV per atom above the crystal. Its unrelaxed path's barrier is 170 meV per atom, and it carries 60.2 μC/cm².", "The remaining notes are on the crystal's structure and ground state.", "Without spin–orbit coupling, a wide gap in r²SCAN of an oxide of Bi is typically within about 10% of the measured edge of absorption."]}, "run_times": {"this_property": ["r²SCAN relaxation, 5 runs (10 atoms): from 7 s (4×4×4 k-mesh, 2 steps) to 27 s (4×4×4 k-mesh, 8 steps) on 4 vCPUs, summing to 94 s.", "r²SCAN single point, 3 runs (10 atoms): from 9 s (7×7×7 k-mesh) to 12 s (320 k-points) on 4 vCPUs (AMD EPYC), summing to 30 s.", "r²SCAN single point with band energies, 8 runs (10 atoms): from 5 s (4×4×4 k-mesh, bands at 30 k-points) to 49 s (162 k-points, bands at 103 k-points) on 4 vCPUs, summing to 2.2 min.", "r²SCAN single point with Berry-phase polarisation, 23 runs (10 atoms): from 6 s (5×5×5 k-mesh) to 51 s (8×8×8 k-mesh) on 4 vCPUs, summing to 6.6 min.", "The learned potential PET-OMat, screening of polarisation-switching paths (10 atoms, 3 paths): 19 s on 4 vCPUs (AMD EPYC).", "Together these used 45 vCPU-minutes."]}}